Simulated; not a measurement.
{"formula": "Cr3Pd12Ga", "space_group": "P4/mmm", "property": "Bader charges", "method": {"name": "r²SCAN, with Bader's analysis of the density", "program": "our DFT code", "known_error": "In our tests on over 100 crystals, our DFT code's and VASP's mean charges of an element differed by 0.01 e in the median, and by about 0.3 e at most, in perchlorates, where our DFT code's match a calculation with all the electrons."}, "notes": ["Sites are numbered by element in the order of the structure's list, and are given only where an element's atoms differ by 0.05 e or more.", "A Bader charge is not an oxidation state: in a salt it's usually smaller, and in an alloy it also counts how the atoms share the space.", "Our own script averages the atoms' charges, and gives any maximum of the density on a bond between two like atoms of a non-metal or metalloid to those atoms.", "Electrons between the atoms, as in an electride, count as an atom's unless the density has a maximum there.", "The remaining notes are on the crystal's structure and ground state.", "r²SCAN puts the magnetic metals Cr, Fe and Co too low in energy beside many of their compounds, so one that has been made can seem unstable, most of all where that element is among its competing phases.", "r²SCAN can give a metal moments that are too large, or that the real one lacks, and can choose the wrong order."], "values": {"mean_charges_e": {"Cr": 1.03, "Pd": -0.31, "Ga": 0.69}, "charges_of_unlike_sites_e": {"Pd1": -0.34, "Pd2": -0.22, "Pd3": -0.34, "Pd4": -0.34, "Pd5": -0.29}, "mean_basin_volumes_Å3": {"Cr": 10.7, "Pd": 16.0, "Ga": 11.9}}, "structure": {"cell": {"a": 3.899, "c": 15.481}, "sites": [["Cr", "1a", 0, 0, 0], ["Cr", "2g", 0, 0, 0.2503], ["Pd", "1c", 0.5, 0.5, 0], ["Pd", "1d", 0.5, 0.5, 0.5], ["Pd", "2h", 0.5, 0.5, 0.2505], ["Pd", "4i", 0, 0.5, 0.1253], ["Pd", "4i", 0, 0.5, 0.3762], ["Ga", "1b", 0, 0, 0.5]], "relaxed_in": "r²SCAN", "starting_structure": "a calculated one from the Alexandria database"}, "ground_state": {"method": "r²SCAN", "program": "our DFT code", "energy_above_hull_meV_per_atom": 13, "magnetic_order": "antiferromagnetic"}, "run_times": {"this_property": ["Our DFT code, r²SCAN single point with Bader charges (32 atoms, 384 k-points, spin-polarised): 5.3 min on 16 vCPUs (Intel Xeon)."]}}